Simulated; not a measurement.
{"formula": "ScZr5", "space_group": "Cmmm", "property": "electric field gradients and quadrupole couplings", "method": {"name": "r²SCAN", "program": "dft", "known_error": "In our tests on 74 crystals, 83 quadrupole couplings of various elements lay typically 10% from the measured ones, and within 25% four times in five, though small ones can be far off."}, "notes": ["The gradients are for atoms at rest. Vzz is the tensor's principal value of largest size. A coupling is the size of eQVzz/h, for the isotope's tabulated quadrupole moment Q (Stone, IAEA, INDC(NDS)-0833, 2021). A site's number counts its element's sites in the structure's order."], "caution": "Some of these results are doubtful; see the notes after them.", "structure": {"cell": {"a": 4.531, "b": 13.693, "c": 4.525}, "sites": [["Sc", "2a", 0, 0, 0], ["Zr", "2c", 0.5, 0, 0.5], ["Zr", "4i", 0, 0.332, 0], ["Zr", "4j", 0, 0.167, 0.5]], "relaxed_in": "r²SCAN", "starting_structure": "a calculated one from the Alexandria database"}, "values": {"sites": {"Sc": {"Vzz_1e21_V_per_m2": 0.24, "asymmetry": 0.56, "Vzz_axis": "along b", "isotope": "45Sc", "quadrupole_coupling_size_MHz": 1.29, "highest_NQR_line_MHz": 0.268}, "Zr1": {"Vzz_1e21_V_per_m2": -1.66, "asymmetry": 0.27, "isotope": "91Zr", "quadrupole_coupling_size_MHz": 7.07, "highest_NQR_line_MHz": 2.09}, "Zr2": {"Vzz_1e21_V_per_m2": -0.5, "asymmetry": 0.15, "isotope": "91Zr", "quadrupole_coupling_size_MHz": 2.11, "highest_NQR_line_MHz": 0.63}, "Zr3": {"Vzz_1e21_V_per_m2": -0.19, "asymmetry": 0.91, "isotope": "91Zr", "quadrupole_coupling_size_MHz": 0.795, "highest_NQR_line_MHz": 0.214}}}, "ground_state": {"method": "r²SCAN", "program": "dft", "energy_above_hull_meV_per_atom": 84, "magnetic_order": "none"}, "notes_on_the_results": {"notes": ["At Sc, a coarser mesh of k-points changes the gradient by 7%.", "At Zr1, Zr2 and Zr3, a coarser mesh of k-points may change the gradient by up to a quarter, or by 0.04 × 10²¹ V/m² where it is small.", "Where the asymmetry is near 1, Vzz's sign and axis say little.", "The remaining notes are on the crystal's structure and ground state.", "Another structure of this formula, one built by analogy with a form of ScHf₅, in space group P-62m, lies 71 meV per atom below the crystal."]}, "run_times": {"this_property": ["r²SCAN single point with electric field gradients (6 atoms, 2,808 k-points): 14 s on 16 vCPUs (Intel Xeon).", "r²SCAN single point with electric field gradients (6 atoms, 1,344 k-points): 34 s on 4 vCPUs (Intel Xeon).", "Together these used 6.0 vCPU-minutes."]}}